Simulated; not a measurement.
{"formula": "SrPa2N4", "space_group": "Cmcm", "property": "refractive index and optical absorption", "method": {"name": "r²SCAN by independent particles, moved to HSE06's gap, without excitons, local fields, phonons or spin–orbit coupling", "program": "dft", "known_error": "In our tests on 54 crystals with direct gaps over 1.2 eV, it missed the refractive index measured below the gap by 3% on average, while Abbe numbers were about a quarter too high, and absorption near the edge was often only half the measured."}, "notes": ["If p, d or f levels of Pa form a band edge, spin–orbit coupling mixes them, which can brighten a weak or forbidden transition, though not one that parity forbids, and can shrink the spread between polarisations. r²SCAN misplaces the f levels of Pa, so the transitions from or to them are unreliable.", "The onsets share the error of HSE06's gap. In our three tests on gaps that end in an empty f level, HSE06 without spin–orbit coupling lay 0 to 1.1 eV above the measured optical gap.", "Coordinates of k are in the reciprocal axes of the conventional cell.", "The remaining notes are on the crystal's structure and ground state.", "Few compounds of Pa have been made, so a missing competing phase is likelier than usual.", "The gap in r²SCAN is typically 20 to 30% too narrow, by our tests.", "With spin–orbit coupling a gap in r²SCAN is usually too narrow, so it needn't be nearer the real one than the gap without."], "caution": "Some of these results are doubtful; see the notes after them.", "structure": {"cell": {"a": 3.547, "b": 11.594, "c": 11.05}, "sites": [["Sr", "4c", 0, 0.104, 0.25], ["Pa", "8f", 0, 0.3653, 0.0717], ["N", "4a", 0, 0, 0], ["N", "4c", 0, 0.4437, 0.25], ["N", "8f", 0, 0.2595, 0.5974]], "relaxed_in": "r²SCAN", "starting_structure": "a calculated one from the Alexandria database"}, "values": {"refractive_index_at_long_wavelengths": 2.66, "electronic_permittivity": 7.09, "refractive_index_at_589_nm": 2.87, "refractive_index_at_589_nm_by_polarisation": {"along a": 2.9, "along b": 2.86, "along c": 2.84}, "birefringence_at_long_wavelengths": 0.023, "birefringence_at_589_nm": 0.057, "abbe_number": null, "onset_of_direct_absorption_at_1_per_μm_eV": 2.58, "onset_above_band_gap_eV": 0.74, "onset_of_direct_absorption_at_10_per_μm_eV": 3.25, "direct_absorption_at_589_nm_per_μm": 0.16, "efficiency_of_an_ideal_solar_cell_0.5_μm_thick_by_direct_absorption_percent": 10.1}, "ground_state": {"method": "r²SCAN", "program": "dft", "energy_above_hull_meV_per_atom": 67, "magnetic_order": "none"}, "notes_on_the_results": {"notes": ["Every transition is moved up by 0.70 eV, which makes the least direct gap 1.84 eV, as in HSE06. That is also its band gap.", "The transition across r²SCAN's least direct gap, at the zone-boundary point k = (0, 1, 0), is weak: its Kane energy 2|p|²/m is 0.03 eV, as a mean over polarisations (0.00 along a, 0.00 along b and 0.10 along c). No transition at that point up to 3.0 eV higher has a mean Kane energy of 1 eV.", "Direct absorption that is under 1 per μm, but can still matter in a thick piece, begins at the least direct gap of 1.84 eV.", "Some polarisation reaches 1 per μm at 2.53 eV, and at 2.89 eV all of them do, a spread of 0.36 eV. By axis, it is first reached at 2.53 eV along a, 2.65 eV along b and 2.89 eV along c.", "Up to 9 eV, the mean ε₂, smoothed by 0.1 eV, has a peak of 8.8 at 4.3 eV.", "Light of 589 nm lies above the direct gap, so the index there is the real part of a complex one, which we haven't tested and which can change fast with the wavelength. The mean index rises by 0.2091 from 656 to 486 nm, for an Abbe number of 8.9, which doesn't count, since the crystal absorbs at or near those wavelengths.", "Sunlight (AM1.5G) offers 18.5 mA/cm² above the band gap of 1.84 eV, of which a film 500 nm thick on a mirror, with no reflection at its front, absorbs 7.3. With only the radiative loss of a perfect absorber with that gap, a film's efficiency would be 10.1%.", "Spin–orbit coupling, which is left out, narrows the least direct gap by 0.19 eV, and may move the onsets by as much. The absorption at 589 nm could then be much stronger.", "The remaining notes are on the crystal's structure and ground state.", "The crystal lies 67 meV per atom above another structure of this formula, one built by analogy with a form of BaPa₂N₄, in space group Fd-3m."]}, "run_times": {"this_property": ["HSE06 single point (14 atoms, 96 k-points): 86 s on 16 vCPUs (AMD EPYC).", "r²SCAN single point with independent-particle optics (14 atoms, 80 k-points, 40-point k-mesh for the optics, 161 bands, k·p interpolation between the k-points): 2.0 min on 4 vCPUs (AMD EPYC).", "r²SCAN single point with independent-particle optics (14 atoms, 80 k-points, 1 k-point for the optics, 78 empty bands): 26 s on 4 vCPUs (AMD EPYC).", "Together these used 33 vCPU-minutes."]}}